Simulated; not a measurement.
{"material": "amorphous SiO₂/largely crystalline HfO₂ with an oxide layer of 75% Zr and 25% Pr", "family": "dipole layers between amorphous silica and largely crystalline hafnia", "design": {"dopant": "Pr", "codopant": "Zr", "share": 75}, "added_cations_1e14_per_cm2": {"Pr": 1.81, "Zr": 5.44}, "method": "Learned potentials made this structure. NEP89 quenched the two films, and PET-MAD relaxed them, and then, with every mass set to 25 u, melted the middle of the stack at 5000 K, held it at 3200 K for 4.5 ps, cooled it to 1400 K in 9 ps and then to 100 K, and relaxed it. r²SCAN in our DFT code at 500 eV (PAW, Γ point, dipole correction) then relaxed it for up to 12 steps, towards 0.12 eV/Å. Atoms tagged 0 stayed where the potentials put them, and those tagged 2 moved as one body. The undoped stacks' and crystalline oxides' values were calculated beforehand in our DFT code, with the same PAW files. A threshold shift is the vacuum step of a blank, which is the same stack with a layer of HfO₂, less this stack's. The learned potential is poor for open 4f shells, so it melted La in place of Pr, and only the DFT relaxation tells the two apart. There Pr is trivalent, with its 4f electrons held in the core, so their levels are left out of the gap.", "check_against_measurements": "This method missed its check: for six elements, differences between mean shifts were 0.32 V off, where 0.25 was allowed and predicting no change gives 0.44. That supports a large change's direction, and not its size. The other quantities are unchecked. No measured shift was compared for Pr. No measured shift was compared for Zr.", "limits": "There is no silicon channel, gate metal or fixed charge, and the layer was put at the interface by hand. The potentials have no explicit long-range electrostatics. PET-MAD's energies favour large dipoles more than r²SCAN's do, so it probably exaggerates differences between layers. The slab's free faces can set its gap. The melt's height is fixed by an assumed volume for each oxide, which the added thickness mostly repeats.", "note": "This is one small glass. Its step scatters from glass to glass by 0.6 to 1.2 V, depending on the layer, so only the mean of many is a prediction. A state's shares are as our DFT code divides it among the atoms, and another division would give other shares.", "caution": "Some of these results are doubtful; see the notes after them.", "zero_of_the_shifts": "The blank only adds HfO₂ to HfO₂, which should shift nothing, yet its vacuum step lies 0.26 ± 0.05 V from that of the stack with no layer, for an unknown cause. So the zero of these shifts is unsure by about that much, and those from the blank were mostly more negative than the measured ones.", "threshold_shift_of_all_cells_V": {"mean": -0.261, "standard_error": 0.068, "cells": 128, "mean_from_the_stack_with_no_layer": 0.004}, "r2SCAN": {"vacuum_step_hafnia_less_silica_eV": 0.14, "slab_gap_eV": 2.684, "highest_filled_state_shares": {"Si": 0.0, "O": 0.96, "Hf": 0.04, "Zr": 0.0, "Pr": 0.0}, "lowest_empty_state_shares": {"Si": 0.01, "O": 0.36, "Hf": 0.09, "Zr": 0.53, "Pr": 0.01}, "threshold_shift_V": -1.536, "largest_force_left_eV_per_angstrom": 0.56, "dopants": {"Pr": {"effective_coordination_number": 5.52, "oxygen_bond_angstrom": 2.412, "share_of_its_oxygens_on_Si": 0.42, "share_of_its_oxygens_on_Hf": 0.67}, "Zr": {"effective_coordination_number": 5.26, "oxygen_bond_angstrom": 2.091, "share_of_its_oxygens_on_Si": 0.18, "share_of_its_oxygens_on_Hf": 0.79}}, "Si_O_Si_bridges": 42, "oxygens_on_one_Si": 12, "O_O_bonds": 0}, "structure_from_the_learned_potentials": {"cell_angstrom": [10.5, 10.5, 29.0], "elements": "Si O O Si O O O O O O O O O O Si O O O O Si O Si O Si O O O Si O O Si O Si Si O O O O O Si O O Si Si Si Si Si O O O O O O Si Si O O O Si Si Si Si O O O O O O Si Si O O O O Hf O O Hf Hf O O Hf O O O O O Hf Hf O O Hf Hf O O Hf O O O O O Hf O O O Hf Hf Hf O O Hf O O O Hf O O O O O O O O Hf O Hf Hf Hf Hf O O O O O O O O Hf Hf Hf Hf O O O O Zr Pr O O Zr Pr O O O Zr O O O O O O Zr O Zr O Zr O", "tags": "10011111001101001000000010101101100110010001010000011001001111001111100122122122222111111222112121112121222112121222112211221121211122121222111111111111111111111111111", "positions_angstrom": [[5.741, 5.341, 9.737], [6.033, 1.217, 6.182], [3.886, 8.082, 8.498], [4.007, 5.268, 12.199], [0.429, 0.76, 11.57], [0.256, 4.221, 13.349], [10.468, 1.117, 9.056], [6.42, 3.893, 9.998], [4.447, 2.524, 7.909], [1.002, 2.716, 5.145], [5.248, 4.882, 13.142], [8.021, 2.242, 11.336], [8.086, 0.843, 7.868], [1.396, 7.725, 9.597], [3.244, 1.565, 8.438], [6.092, 9.52, 7.714], [2.766, 4.188, 12.293], [9.304, 9.105, 7.917], [6.905, 5.936, 5.91], [1.547, 9.244, 5.749], [5.449, 5.414, 8.161], [9.769, 4.477, 8.378], [0.288, 3.91, 7.278], [2.596, 6.413, 5.872], [5.85, 9.028, 12.748], [10.462, 9.365, 5.47], [9.073, 9.91, 10.277], [6.982, 0.121, 6.884], [1.006, 5.96, 11.575], [4.388, 5.405, 10.621], [2.14, 1.703, 5.76], [0.629, 3.175, 11.021], [8.094, 6.482, 11.216], [4.805, 9.402, 8.685], [7.857, 9.764, 5.816], [8.906, 3.433, 9.214], [8.413, 4.867, 11.428], [8.753, 5.523, 7.688], [1.642, 5.239, 5.274], [0.89, 1.704, 10.287], [5.622, 3.816, 6.009], [9.032, 7.354, 5.853], [8.516, 5.862, 6.124], [5.755, 1.46, 13.763], [4.952, 2.414, 6.358], [10.0, 9.857, 11.615], [9.152, 8.893, 6.281], [4.192, 6.049, 5.852], [2.104, 0.169, 5.208], [2.278, 7.878, 5.167], [9.487, 4.816, 5.262], [2.471, 1.741, 9.874], [0.533, 8.7, 11.998], [5.515, 5.344, 6.525], [2.284, 7.912, 8.249], [5.22, 9.658, 10.241], [2.138, 6.531, 7.427], [2.01, 1.713, 7.396], [9.234, 0.03, 8.771], [0.371, 6.616, 10.21], [1.187, 4.386, 12.016], [7.913, 3.578, 10.495], [3.814, 0.082, 8.276], [1.738, 9.137, 7.352], [0.292, 5.317, 9.287], [8.969, 10.102, 12.857], [6.768, 6.509, 10.26], [3.348, 9.586, 12.147], [4.906, 9.933, 11.824], [0.465, 4.179, 5.687], [3.65, 2.209, 5.41], [7.994, 7.274, 12.609], [7.289, 10.065, 23.788], [2.041, 3.054, 23.806], [8.812, 2.953, 19.852], [2.041, 10.058, 23.794], [4.484, 6.551, 23.855], [4.224, 7.506, 16.047], [5.913, 3.054, 22.314], [9.728, 3.058, 23.852], [7.288, 3.061, 23.782], [0.668, 10.059, 22.322], [9.73, 6.561, 23.846], [4.158, 5.451, 15.856], [2.332, 2.391, 16.996], [8.14, 1.194, 19.23], [6.182, 6.532, 17.635], [7.361, 2.04, 16.001], [5.583, 8.247, 19.08], [2.041, 6.561, 23.804], [4.484, 3.049, 23.85], [0.67, 3.06, 22.331], [6.261, 4.974, 18.998], [5.904, 10.009, 20.047], [10.053, 4.808, 22.036], [7.55, 8.871, 13.724], [2.077, 8.306, 21.842], [1.179, 0.009, 15.835], [8.383, 4.868, 19.217], [3.666, 8.142, 19.443], [7.325, 8.308, 21.837], [10.2, 5.376, 14.993], [10.052, 8.31, 22.03], [0.508, 6.667, 19.93], [2.08, 4.811, 21.849], [8.583, 8.309, 23.419], [3.333, 1.301, 23.427], [10.434, 5.286, 18.466], [1.862, 4.923, 18.571], [7.327, 4.816, 21.833], [5.725, 1.329, 19.28], [4.484, 10.051, 23.852], [2.996, 8.612, 14.881], [9.73, 10.059, 23.845], [8.58, 1.309, 23.416], [7.324, 1.309, 21.83], [0.383, 2.926, 20.241], [5.879, 6.527, 20.155], [10.052, 1.312, 22.032], [4.797, 1.302, 22.031], [4.484, 1.577, 14.736], [8.163, 5.623, 15.092], [4.802, 4.805, 22.04], [3.332, 8.301, 23.428], [0.38, 1.007, 18.324], [7.853, 7.259, 16.592], [8.58, 4.808, 23.419], [1.717, 8.19, 19.438], [5.914, 10.055, 22.32], [6.47, 3.084, 20.028], [9.728, 3.301, 18.028], [6.007, 1.244, 17.348], [2.077, 1.314, 21.842], [4.8, 8.302, 22.037], [0.176, 8.854, 18.011], [7.29, 6.56, 23.798], [3.69, 1.185, 19.082], [0.671, 6.559, 22.327], [5.919, 6.555, 22.325], [3.336, 4.802, 23.432], [3.019, 4.28, 17.203], [6.901, 0.461, 14.489], [4.914, 8.941, 17.197], [0.848, 4.366, 16.234], [6.658, 3.844, 16.538], [9.104, 10.186, 18.236], [3.603, 0.461, 16.432], [8.912, 0.784, 16.627], [8.684, 8.596, 15.413], [1.778, 1.388, 19.714], [9.262, 2.116, 13.086], [2.336, 7.658, 17.218], [1.167, 10.026, 20.193], [6.158, 7.278, 15.132], [2.235, 8.171, 12.982], [9.245, 2.849, 15.293], [7.735, 8.66, 18.133], [3.425, 6.691, 12.706], [9.361, 7.134, 10.423], [0.711, 7.092, 14.563], [5.324, 0.986, 12.269], [6.164, 5.003, 14.933], [4.558, 4.132, 18.397], [0.888, 8.531, 16.111], [6.703, 2.827, 14.073], [0.236, 2.159, 16.644], [9.772, 6.456, 16.953]]}, "structure_after_r2SCAN": {"cell_angstrom": [10.5, 10.5, 29.0], "elements": "Si O O Si O O O O O O O O O O Si O O O O Si O Si O Si O O O Si O O Si O Si Si O O O O O Si O O Si Si Si Si Si O O O O O O Si Si O O O Si Si Si Si O O O O O O Si Si O O O O Hf O O Hf Hf O O Hf O O O O O Hf Hf O O Hf Hf O O Hf O O O O O Hf O O O Hf Hf Hf O O Hf O O O Hf O O O O O O O O Hf O Hf Hf Hf Hf O O O O O O O O Hf Hf Hf Hf O O O O Zr Pr O O Zr Pr O O O Zr O O O O O O Zr O Zr O Zr O", "tags": "10011111001101001000000010101101100110010001010000011001001111001111100122122122222111111222112121112121222112121222112211221121211122121222111111111111111111111111111", "positions_angstrom": [[5.709, 5.326, 9.744], [6.033, 1.217, 6.182], [3.886, 8.082, 8.498], [4.076, 5.06, 12.278], [0.409, 0.651, 11.558], [0.133, 4.088, 13.137], [10.468, 1.044, 9.05], [6.362, 3.864, 9.925], [4.447, 2.524, 7.909], [1.002, 2.716, 5.145], [5.335, 4.549, 13.119], [7.881, 2.161, 11.209], [8.086, 0.843, 7.868], [1.399, 7.71, 9.603], [3.244, 1.565, 8.438], [6.092, 9.52, 7.714], [2.764, 4.045, 12.265], [9.304, 9.105, 7.917], [6.905, 5.936, 5.91], [1.547, 9.244, 5.749], [5.449, 5.414, 8.161], [9.769, 4.477, 8.378], [0.288, 3.91, 7.278], [2.596, 6.413, 5.872], [5.808, 8.754, 12.661], [10.462, 9.365, 5.47], [9.031, 9.862, 10.289], [6.982, 0.121, 6.884], [1.135, 5.925, 11.542], [4.393, 5.387, 10.695], [2.14, 1.703, 5.76], [0.639, 3.098, 10.918], [8.089, 6.4, 11.184], [4.805, 9.402, 8.685], [7.857, 9.764, 5.816], [8.88, 3.412, 9.158], [8.37, 4.783, 11.357], [8.753, 5.523, 7.688], [1.642, 5.239, 5.274], [0.898, 1.6, 10.276], [5.622, 3.816, 6.009], [9.032, 7.354, 5.853], [8.516, 5.862, 6.124], [5.507, 1.174, 13.825], [4.952, 2.414, 6.358], [9.913, 9.756, 11.662], [9.152, 8.893, 6.281], [4.192, 6.049, 5.852], [2.104, 0.169, 5.208], [2.278, 7.878, 5.167], [9.487, 4.816, 5.262], [2.479, 1.653, 9.879], [0.426, 8.573, 12.037], [5.515, 5.344, 6.525], [2.284, 7.912, 8.249], [5.306, 9.599, 10.2], [2.138, 6.531, 7.427], [2.01, 1.713, 7.396], [9.204, 0.003, 8.793], [0.387, 6.578, 10.205], [1.198, 4.288, 11.948], [7.846, 3.517, 10.413], [3.814, 0.082, 8.276], [1.738, 9.137, 7.352], [0.319, 5.269, 9.3], [8.89, 10.032, 12.896], [6.757, 6.48, 10.243], [3.321, 9.187, 11.869], [4.876, 9.685, 11.762], [0.465, 4.179, 5.687], [3.65, 2.209, 5.41], [8.028, 7.19, 12.567], [7.401, 9.709, 23.387], [2.154, 2.698, 23.404], [8.806, 2.232, 19.403], [2.154, 9.702, 23.392], [4.597, 6.195, 23.453], [4.149, 7.171, 15.594], [6.026, 2.698, 21.913], [9.841, 2.702, 23.45], [7.401, 2.705, 23.38], [0.781, 9.703, 21.92], [9.843, 6.205, 23.444], [4.127, 5.116, 15.691], [2.119, 1.839, 17.351], [7.849, 0.649, 18.668], [6.28, 5.875, 17.138], [7.331, 1.616, 15.939], [5.608, 7.776, 18.762], [2.153, 6.205, 23.403], [4.597, 2.693, 23.448], [0.783, 2.704, 21.929], [6.243, 4.391, 18.614], [5.892, 9.533, 19.719], [10.166, 4.452, 21.635], [7.411, 8.591, 13.81], [2.19, 7.95, 21.44], [1.084, -0.257, 15.751], [8.384, 4.211, 19.083], [3.709, 7.508, 19.12], [7.438, 7.952, 21.435], [10.229, 4.763, 15.059], [10.164, 7.954, 21.629], [0.605, 6.294, 19.742], [2.193, 4.455, 21.447], [8.696, 7.953, 23.017], [3.445, 0.945, 23.026], [10.404, 4.729, 18.73], [1.714, 4.72, 17.917], [7.439, 4.46, 21.431], [5.63, 0.848, 19.007], [4.596, 9.695, 23.451], [2.84, 8.444, 14.618], [9.842, 9.703, 23.443], [8.692, 0.953, 23.014], [7.436, 0.953, 21.429], [0.405, 2.782, 19.782], [6.025, 6.059, 19.704], [10.165, 0.956, 21.63], [4.91, 0.946, 21.629], [4.189, 1.384, 14.712], [8.136, 5.191, 14.919], [4.915, 4.449, 21.638], [3.445, 7.945, 23.026], [-0.044, 0.594, 18.312], [7.982, 6.72, 16.436], [8.693, 4.452, 23.018], [1.809, 7.781, 19.094], [6.027, 9.699, 21.918], [6.444, 2.582, 19.705], [9.573, 2.783, 17.604], [5.794, 0.81, 17.048], [2.189, 0.958, 21.441], [4.913, 7.946, 21.635], [0.054, 8.351, 17.738], [7.403, 6.204, 23.397], [3.657, 0.476, 18.79], [0.784, 6.203, 21.926], [6.032, 6.199, 21.923], [3.448, 4.446, 23.031], [2.95, 3.746, 16.877], [6.583, 0.08, 14.524], [4.875, 8.446, 16.874], [1.161, 3.441, 15.601], [6.707, 3.409, 16.613], [8.973, 9.648, 17.776], [3.514, -0.043, 16.344], [8.883, 0.303, 16.186], [8.863, 8.201, 15.39], [1.757, 1.02, 19.283], [9.241, 2.013, 12.894], [2.341, 7.542, 16.932], [1.343, 9.625, 19.789], [6.263, 7.132, 14.917], [2.203, 7.856, 12.783], [9.207, 2.591, 15.085], [7.623, 8.112, 17.911], [3.564, 6.425, 13.01], [9.365, 7.045, 10.391], [0.692, 6.521, 14.587], [5.125, 0.724, 12.312], [6.176, 4.601, 14.989], [4.441, 3.614, 18.162], [0.773, 8.178, 15.849], [6.552, 2.469, 14.145], [0.188, 1.623, 16.385], [9.716, 5.666, 16.967]]}, "notes_on_the_results": {"known_limit": "Where our DFT code holds a lanthanide's 4f shell in the core, it uses pslibrary's PAW files with an added f projector. That projector was set by agreement with VASP, so a repeat in VASP isn't wholly independent. "}, "run_times": ["melt and quench of 2 cells with the learned potential PET-MAD, 64 runs (167 atoms): 2,138 to 7,939 s each on 4 vCPUs (AMD EPYC, Intel Xeon).", "r²SCAN relaxation in our DFT code, 128 runs (167 atoms): 136 to 1,283 s each on 16 vCPUs (AMD EPYC, Intel Xeon).", "HSE06 single point in our DFT code, 4 runs (167 atoms): 531 to 1,352 s each on 16 vCPUs (AMD EPYC, Intel Xeon)."]}